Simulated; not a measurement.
{"material": "amorphous SiO₂/largely crystalline HfO₂ with an oxide layer of 50% In and 50% Nd", "family": "dipole layers between amorphous silica and largely crystalline hafnia", "design": {"dopant": "Nd", "codopant": "In", "share": 50}, "added_cations_1e14_per_cm2": {"In": 3.63, "Nd": 3.63}, "method": "Learned potentials made this structure. NEP89 quenched the two films, and PET-MAD relaxed them, and then, with every mass set to 25 u, melted the middle of the stack at 5000 K, held it at 3200 K for 4.5 ps, cooled it to 1400 K in 9 ps and then to 100 K, and relaxed it. r²SCAN in our DFT code at 500 eV (PAW, Γ point, dipole correction) then relaxed it for up to 12 steps, towards 0.12 eV/Å. Atoms tagged 0 stayed where the potentials put them, and those tagged 2 moved as one body. The undoped stacks' and crystalline oxides' values were calculated beforehand in our DFT code, with the same PAW files. A threshold shift is the vacuum step of a blank, which is the same stack with a layer of HfO₂, less this stack's. The learned potential is poor for open 4f shells, so it melted La in place of Nd, and only the DFT relaxation tells the two apart. There Nd is trivalent, with its 4f electrons held in the core, so their levels are left out of the gap.", "check_against_measurements": "This method missed its check: for six elements, differences between mean shifts were 0.32 V off, where 0.25 was allowed and predicting no change gives 0.44. That supports a large change's direction, and not its size. The other quantities are unchecked. No measured shift was compared for In. No measured shift was compared for Nd.", "limits": "There is no silicon channel, gate metal or fixed charge, and the layer was put at the interface by hand. The potentials have no explicit long-range electrostatics. PET-MAD's energies favour large dipoles more than r²SCAN's do, so it probably exaggerates differences between layers. The slab's free faces can set its gap. The melt's height is fixed by an assumed volume for each oxide, which the added thickness mostly repeats.", "note": "This is one small glass. Its step scatters from glass to glass by 0.6 to 1.2 V, depending on the layer, so only the mean of many is a prediction. A state's shares are as our DFT code divides it among the atoms, and another division would give other shares.", "caution": "Some of these results are doubtful; see the notes after them.", "zero_of_the_shifts": "The blank only adds HfO₂ to HfO₂, which should shift nothing, yet its vacuum step lies 0.26 ± 0.05 V from that of the stack with no layer, for an unknown cause. So the zero of these shifts is unsure by about that much, and those from the blank were mostly more negative than the measured ones.", "threshold_shift_of_all_cells_V": {"mean": -0.443, "standard_error": 0.072, "cells": 127, "mean_from_the_stack_with_no_layer": -0.181}, "r2SCAN": {"vacuum_step_hafnia_less_silica_eV": -0.733, "slab_gap_eV": 3.591, "highest_filled_state_shares": {"Si": 0.0, "O": 0.95, "Hf": 0.05, "In": 0.0, "Nd": 0.0}, "lowest_empty_state_shares": {"Si": 0.07, "O": 0.6, "Hf": 0.02, "In": 0.3, "Nd": 0.02}, "threshold_shift_V": -1.359, "largest_force_left_eV_per_angstrom": 0.265, "dopants": {"In": {"effective_coordination_number": 4.52, "oxygen_bond_angstrom": 2.098, "share_of_its_oxygens_on_Si": 0.53, "share_of_its_oxygens_on_Hf": 0.53}, "Nd": {"effective_coordination_number": 5.4, "oxygen_bond_angstrom": 2.408, "share_of_its_oxygens_on_Si": 0.4, "share_of_its_oxygens_on_Hf": 0.65}}, "Si_O_Si_bridges": 41, "oxygens_on_one_Si": 14, "O_O_bonds": 0}, "structure_from_the_learned_potentials": {"cell_angstrom": [10.5, 10.5, 29.0], "elements": "Si O Si Si Si O O O O Si O O Si O O O O O Si O O Si O O Si Si O Si O Si O O O O Si O O Si O Si O O O Si Si O Si Si Si O Si O O O Si O O O O O O O O Si O O O O O Si O O O Hf Hf Hf Hf Hf Hf O Hf O Hf O O O O O Hf Hf O O O O Hf O O O Hf O O O O O Hf O O O O Hf Hf Hf Hf O O O O O O O O Hf O Hf O O O Hf O O O O Hf O O O O Hf O Hf O O Hf O O O O O O O In Nd In O O O Nd In O O O In Nd Nd", "tags": "11110110001110111110001100100110001001000111100100111100011001000011011112122121111121212221122221111212121121221211221111211221112211222222122211111111111111111111", "positions_angstrom": [[8.418, 8.936, 11.837], [9.349, 10.266, 11.846], [6.054, 0.521, 12.021], [2.665, 7.913, 9.234], [8.864, 7.868, 6.249], [10.037, 2.246, 11.803], [0.997, 4.497, 11.678], [5.533, 2.681, 6.587], [7.373, 4.471, 5.947], [2.384, 2.802, 8.802], [1.301, 8.546, 13.148], [9.27, 4.072, 10.218], [5.172, 4.769, 11.687], [10.433, 10.126, 8.477], [3.39, 9.388, 9.338], [8.786, 1.258, 9.679], [8.539, 8.272, 10.371], [3.242, 1.636, 9.576], [7.631, 7.523, 9.227], [9.747, 3.645, 5.298], [7.304, 3.575, 8.391], [9.928, 2.061, 5.678], [5.577, 6.188, 12.31], [2.122, 7.593, 10.733], [4.35, 5.27, 8.707], [6.373, 3.944, 7.097], [3.695, 4.162, 12.142], [0.784, 9.171, 7.465], [3.167, 4.187, 8.587], [2.236, 4.665, 12.725], [2.006, 3.699, 13.979], [6.188, 0.344, 5.568], [8.029, 0.079, 7.413], [1.421, 7.861, 8.151], [0.118, 3.466, 10.835], [2.064, 2.247, 7.339], [4.922, 0.519, 7.92], [7.158, 0.758, 16.347], [10.311, 8.581, 6.328], [8.949, 4.845, 6.079], [3.718, 6.763, 8.786], [10.351, 9.62, 15.061], [6.797, 9.468, 12.081], [8.471, 4.592, 8.921], [4.189, 0.333, 9.349], [1.906, 10.106, 6.782], [2.13, 1.106, 6.206], [8.883, 1.2, 11.276], [5.07, 1.144, 6.42], [5.334, 5.141, 7.438], [2.435, 7.737, 12.336], [3.841, 8.513, 12.544], [5.225, 0.33, 10.616], [7.779, 5.933, 9.459], [7.746, 10.481, 5.807], [3.649, 1.097, 5.622], [9.071, 6.394, 5.574], [5.139, 4.902, 10.069], [7.406, 1.449, 11.884], [9.815, 1.931, 7.307], [0.899, 1.515, 5.207], [5.585, 1.291, 16.289], [9.45, 4.824, 7.636], [9.256, 0.728, 8.246], [8.181, 7.773, 7.734], [7.981, 8.925, 5.368], [6.188, 3.668, 12.291], [8.364, 1.75, 15.858], [8.751, 1.072, 5.09], [0.97, 8.467, 14.749], [6.119, 7.989, 9.481], [1.015, 2.918, 9.631], [1.833, 9.204, 19.613], [7.034, 9.131, 23.48], [5.304, 7.603, 18.677], [8.784, 6.547, 22.382], [5.282, 1.295, 22.379], [3.424, 4.96, 19.64], [5.282, 6.545, 22.383], [8.507, 7.136, 16.58], [6.893, 4.693, 19.819], [5.192, 9.068, 20.113], [8.812, 2.691, 17.809], [2.426, 6.244, 12.986], [1.781, 10.426, 23.85], [9.012, 3.787, 19.548], [0.037, 5.138, 21.902], [0.053, 1.44, 18.213], [0.033, 9.134, 23.481], [1.782, 6.545, 22.386], [0.03, 10.388, 21.897], [1.812, 1.107, 20.326], [10.413, 6.067, 18.033], [3.531, 10.383, 21.895], [0.033, 3.882, 23.483], [7.034, 2.408, 22.091], [1.78, 2.732, 23.907], [8.29, 4.452, 16.793], [8.761, 7.416, 18.542], [2.311, 8.69, 15.634], [8.801, 6.324, 20.25], [8.784, 7.983, 23.908], [8.76, 0.722, 20.278], [5.282, 10.424, 23.852], [6.94, 10.333, 19.796], [0.034, 7.664, 22.091], [3.552, 3.73, 17.698], [2.248, 1.802, 15.816], [8.781, 10.424, 23.856], [3.515, 10.261, 19.733], [8.784, 1.296, 22.381], [3.533, 9.131, 23.48], [0.171, 0.052, 19.733], [1.783, 7.985, 23.91], [5.364, 1.08, 20.096], [9.517, 3.973, 14.232], [7.035, 10.381, 21.896], [3.532, 7.658, 22.094], [5.314, 6.293, 20.29], [7.185, 8.639, 18.714], [5.557, 7.41, 16.407], [9.79, 5.314, 15.821], [0.032, 2.416, 22.088], [1.904, 2.479, 17.728], [10.012, 8.909, 18.656], [7.034, 7.658, 22.092], [8.78, 5.174, 23.853], [6.719, 5.771, 16.234], [6.914, 3.18, 18.412], [8.7, 7.975, 13.038], [5.283, 2.732, 23.905], [3.529, 5.131, 21.9], [0.102, 5.038, 19.807], [1.633, 3.818, 19.372], [7.03, 5.132, 21.897], [3.532, 2.409, 22.092], [5.281, 5.173, 23.855], [3.531, 3.88, 23.483], [8.784, 2.732, 23.909], [1.78, 1.297, 22.377], [5.072, 3.823, 19.962], [5.283, 7.983, 23.906], [7.033, 3.88, 23.481], [1.783, 5.175, 23.862], [7.948, 5.997, 14.636], [1.76, 6.261, 20.248], [7.509, 0.73, 17.955], [3.994, 9.06, 17.9], [3.642, 6.41, 18.303], [7.104, 9.83, 15.565], [5.058, 2.351, 18.313], [4.546, 9.36, 15.667], [7.526, 4.221, 13.685], [3.333, 1.12, 18.243], [5.86, 4.264, 15.18], [5.176, 0.866, 13.299], [0.215, 2.01, 14.745], [5.392, 7.96, 11.356], [0.182, 3.534, 16.676], [0.354, 7.012, 15.222], [6.838, 6.046, 18.313], [8.587, 8.464, 15.004], [4.211, 2.707, 14.623], [1.774, 7.738, 17.9]]}, "structure_after_r2SCAN": {"cell_angstrom": [10.5, 10.5, 29.0], "elements": "Si O Si Si Si O O O O Si O O Si O O O O O Si O O Si O O Si Si O Si O Si O O O O Si O O Si O Si O O O Si Si O Si Si Si O Si O O O Si O O O O O O O O Si O O O O O Si O O O Hf Hf Hf Hf Hf Hf O Hf O Hf O O O O O Hf Hf O O O O Hf O O O Hf O O O O O Hf O O O O Hf Hf Hf Hf O O O O O O O O Hf O Hf O O O Hf O O O O Hf O O O O Hf O Hf O O Hf O O O O O O O In Nd In O O O Nd In O O O In Nd Nd", "tags": "11110110001110111110001100100110001001000111100100111100011001000011011112122121111121212221122221111212121121221211221111211221112211222222122211111111111111111111", "positions_angstrom": [[8.418, 8.888, 11.743], [9.385, 10.198, 11.877], [6.079, 0.495, 11.979], [2.685, 7.919, 9.223], [8.864, 7.868, 6.249], [10.127, 2.126, 11.742], [0.991, 4.453, 11.709], [5.533, 2.681, 6.587], [7.373, 4.471, 5.947], [2.384, 2.802, 8.802], [1.256, 8.454, 13.059], [9.272, 4.009, 10.221], [5.129, 4.678, 11.659], [10.433, 10.126, 8.477], [3.39, 9.403, 9.334], [8.754, 1.208, 9.682], [8.583, 8.374, 10.231], [3.236, 1.632, 9.575], [7.637, 7.515, 9.22], [9.747, 3.645, 5.298], [7.304, 3.575, 8.391], [9.928, 2.061, 5.678], [5.474, 6.059, 12.409], [2.187, 7.575, 10.725], [4.35, 5.27, 8.707], [6.373, 3.944, 7.097], [3.659, 4.05, 12.099], [0.784, 9.171, 7.465], [3.167, 4.187, 8.587], [2.245, 4.602, 12.752], [1.997, 3.712, 14.045], [6.188, 0.344, 5.568], [8.029, 0.079, 7.413], [1.421, 7.861, 8.151], [0.133, 3.431, 10.844], [2.064, 2.247, 7.339], [4.922, 0.519, 7.92], [7.048, 0.271, 16.044], [10.311, 8.581, 6.328], [8.949, 4.845, 6.079], [3.718, 6.763, 8.786], [10.182, 9.336, 14.909], [6.82, 9.446, 11.997], [8.483, 4.577, 8.938], [4.198, 0.339, 9.35], [1.906, 10.106, 6.782], [2.13, 1.106, 6.206], [8.927, 1.125, 11.268], [5.07, 1.144, 6.42], [5.334, 5.141, 7.438], [2.46, 7.674, 12.328], [3.865, 8.441, 12.63], [5.291, 0.37, 10.551], [7.842, 5.936, 9.486], [7.746, 10.481, 5.807], [3.649, 1.097, 5.622], [9.071, 6.394, 5.574], [5.123, 4.972, 10.066], [7.485, 1.398, 11.957], [9.815, 1.931, 7.307], [0.899, 1.515, 5.207], [5.458, 0.74, 16.058], [9.45, 4.824, 7.636], [9.256, 0.728, 8.246], [8.181, 7.773, 7.734], [7.981, 8.925, 5.368], [6.215, 3.55, 11.947], [8.215, 1.305, 15.528], [8.751, 1.072, 5.09], [0.839, 8.208, 14.627], [6.122, 7.919, 9.544], [1.016, 2.926, 9.613], [1.772, 8.747, 19.356], [6.958, 8.65, 23.195], [5.238, 7.166, 18.388], [8.708, 6.066, 22.096], [5.206, 0.814, 22.093], [3.363, 4.626, 19.491], [5.206, 6.064, 22.097], [8.405, 6.68, 16.363], [6.826, 4.206, 19.504], [5.118, 8.628, 19.825], [8.752, 2.211, 17.505], [2.471, 6.187, 12.964], [1.705, 9.945, 23.564], [8.991, 3.306, 19.228], [-0.039, 4.658, 21.617], [-0.015, 0.956, 17.901], [-0.042, 8.653, 23.196], [1.706, 6.064, 22.1], [-0.046, 9.907, 21.612], [1.719, 0.645, 20.057], [10.394, 5.604, 17.741], [3.455, 9.902, 21.609], [-0.043, 3.401, 23.198], [6.958, 1.927, 21.806], [1.705, 2.251, 23.621], [8.241, 4.026, 16.524], [8.727, 6.953, 18.291], [2.165, 8.323, 15.543], [8.753, 5.812, 19.958], [8.708, 7.502, 23.623], [8.688, 0.266, 19.985], [5.206, 9.943, 23.566], [6.863, 9.892, 19.507], [-0.042, 7.183, 21.806], [3.543, 3.03, 16.794], [2.0, 1.222, 15.391], [8.705, 9.944, 23.57], [3.433, 9.825, 19.442], [8.708, 0.815, 22.095], [3.457, 8.65, 23.194], [0.104, -0.405, 19.439], [1.707, 7.504, 23.624], [5.288, 0.644, 19.792], [9.453, 3.511, 13.992], [6.959, 9.9, 21.61], [3.456, 7.177, 21.808], [5.218, 5.837, 20.015], [7.148, 8.148, 18.521], [5.489, 7.009, 16.163], [9.729, 4.87, 15.535], [-0.044, 1.935, 21.803], [1.813, 2.019, 17.262], [9.987, 8.423, 18.37], [6.958, 7.177, 21.806], [8.704, 4.693, 23.567], [6.659, 5.36, 15.952], [6.861, 2.67, 18.16], [8.611, 7.749, 12.788], [5.207, 2.251, 23.62], [3.453, 4.65, 21.614], [0.065, 4.538, 19.488], [1.703, 3.45, 18.892], [6.954, 4.651, 21.612], [3.456, 1.928, 21.806], [5.205, 4.692, 23.57], [3.456, 3.399, 23.197], [8.708, 2.252, 23.623], [1.704, 0.816, 22.092], [4.924, 3.393, 19.495], [5.207, 7.502, 23.62], [6.957, 3.399, 23.195], [1.707, 4.694, 23.576], [7.944, 5.567, 14.368], [1.66, 5.826, 19.986], [7.467, 0.222, 17.634], [3.902, 8.611, 17.655], [3.57, 5.922, 18.021], [6.981, 9.353, 15.253], [4.958, 1.889, 17.947], [4.443, 8.961, 15.458], [7.462, 3.701, 13.494], [3.2, 0.687, 17.965], [5.837, 3.849, 14.915], [5.17, 0.808, 13.222], [-0.043, 1.465, 14.485], [5.442, 7.823, 11.447], [0.06, 3.012, 16.374], [0.17, 6.738, 14.958], [6.739, 5.563, 18.04], [8.509, 7.984, 14.793], [3.982, 2.46, 14.596], [1.713, 7.282, 17.684]]}, "notes_on_the_results": {"known_limit": "Where our DFT code holds a lanthanide's 4f shell in the core, it uses pslibrary's PAW files with an added f projector. That projector was set by agreement with VASP, so a repeat in VASP isn't wholly independent. "}, "run_times": ["melt and quench of 2 cells with the learned potential PET-MAD, 64 runs (164 atoms): 2,757 to 4,960 s each on 4 vCPUs (AMD EPYC, Intel Xeon).", "r²SCAN relaxation in our DFT code, 127 runs (164 atoms): 118 to 1,465 s each on 16 vCPUs (AMD EPYC, Intel Xeon).", "HSE06 single point in our DFT code, 4 runs (164 atoms): 840 to 1,235 s each on 16 vCPUs (Intel Xeon)."]}